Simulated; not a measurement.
{"formula": "C26H26N2O3S", "space_group": "P1", "property": "band gap", "method": {"name": "HSE06, without phonons or spin–orbit coupling, but for the values that name the coupling", "program": "dft", "known_error": ""}, "notes": ["HSE06's band edges were sought on its k-mesh, at points where the ground state's bands lie at or near their edges, and where its own levels pointed to a narrower gap. So a place that symmetry doesn't fix is usually taken from those bands, and is only rough.", "Coordinates of k are in the reciprocal axes of the conventional cell."], "structure": {"cell": {"a": 7.67, "b": 8.07, "c": 9.746, "alpha": 67.15, "beta": 72.6, "gamma": 85.22}, "sites": [["C", "1a", 0, 0, 0], ["C", "1a", 0.0213, 0.3618, 0.396], ["C", "1a", 0.1681, 0.9137, 0.0122], ["C", "1a", 0.2974, 0.8718, 0.9009], ["C", "1a", 0.3437, 0.4592, 0.526], ["C", "1a", 0.3816, 0.2758, 0.1315], ["C", "1a", 0.429, 0.6237, 0.4941], ["C", "1a", 0.4432, 0.3249, 0.8528], ["C", "1a", 0.447, 0.3158, 0.5148], ["C", "1a", 0.4632, 0.7865, 0.9236], ["C", "1a", 0.5164, 0.7445, 0.0601], ["C", "1a", 0.585, 0.7392, 0.8049], ["C", "1a", 0.6156, 0.6419, 0.456], ["C", "1a", 0.6402, 0.3294, 0.4746], ["C", "1a", 0.6746, 0.6578, 0.0736], ["C", "1a", 0.6621, 0.1732, 0.9943], ["C", "1a", 0.7264, 0.4947, 0.4466], ["C", "1a", 0.7159, 0.103, 0.1326], ["C", "1a", 0.7496, 0.1825, 0.4638], ["C", "1a", 0.7418, 0.6518, 0.8247], ["C", "1a", 0.7799, 0.1488, 0.8602], ["C", "1a", 0.8808, 0.0224, 0.1328], ["C", "1a", 0.9193, 0.507, 0.4075], ["C", "1a", 0.9368, 0.1983, 0.4249], ["C", "1a", 0.9427, 0.0644, 0.8639], ["C", "1a", 0.9515, 0.5138, 0.9816], ["H", "1a", -0.0114, 0.4349, 0.9092], ["H", "1a", 0.0269, 0.0461, 0.7596], ["H", "1a", 0.0619, 0.6115, 0.9475], ["H", "1a", 0.1688, 0.3727, 0.3654], ["H", "1a", 0.1916, 0.8799, 0.1246], ["H", "1a", 0.1958, 0.4483, 0.5606], ["H", "1a", 0.2771, 0.8993, 0.7884], ["H", "1a", 0.2735, 0.3654, 0.1004], ["H", "1a", 0.3346, 0.419, 0.8632], ["H", "1a", 0.3208, 0.1448, 0.2173], ["H", "1a", 0.3838, 0.1892, 0.5365], ["H", "1a", 0.4347, 0.7792, 0.1565], ["H", "1a", 0.4536, 0.3332, 0.1852], ["H", "1a", 0.3917, 0.2142, 0.8357], ["H", "1a", 0.554, 0.3966, 0.7497], ["H", "1a", 0.5525, 0.7706, 0.6968], ["H", "1a", 0.6263, 0.1105, 0.2392], ["H", "1a", 0.6789, 0.7693, 0.4316], ["H", "1a", 0.6813, 0.0582, 0.4865], ["H", "1a", 0.7202, 0.6231, 0.1758], ["H", "1a", 0.7409, 0.1937, 0.7538], ["H", "1a", 0.8394, 0.6144, 0.7365], ["H", "1a", 0.9229, 0.9736, 0.2384], ["H", "1a", 0.9244, 0.425, 0.1036], ["H", "1a", 0.9861, 0.6315, 0.3873], ["H", "1a", 1.0201, 0.0852, 0.4165], ["O", "1a", 0.144, 0.7347, 0.6515], ["O", "1a", 0.2103, 0.8499, 0.3692], ["O", "1a", 0.4006, 0.949, 0.4871], ["N", "1a", 0.5043, 0.2618, 0.9909], ["N", "1a", 0.7847, 0.6088, 0.9591], ["S", "1a", 0.284, 0.8053, 0.5015]], "relaxed_in": "r²SCAN+rVV10", "starting_structure": "a measured one from the Crystallography Open Database"}, "values": {"band_gap_eV": 2.24, "gap_type": "indirect", "valence_top_at": "zone-boundary point k = (0.5, 0, 0)", "conduction_bottom_at": "zone-boundary point k = (0, 0.5, 0.5)", "least_direct_gap_eV": 2.3, "least_direct_gap_at": "near k = (0.19, 0.36, 0.3)", "band_gap_with_spin_orbit_eV": 2.25}, "ground_state": {"method": "r²SCAN+rVV10", "program": "dft", "energy_above_hull_meV_per_atom": 177, "band_gap_eV": 1.72, "magnetic_order": "none"}, "notes_on_the_results": {"notes": ["The gap with spin–orbit coupling is HSE06's, plus the 0.01 eV that the coupling adds to the gap in r²SCAN on this structure.", "The remaining notes are on the crystal's structure and ground state.", "Its volume ends 6% smaller than in the measured structure from which it began. The calculation leaves out thermal and zero-point expansion."]}, "run_times": {"this_property": ["HSE06 single point with band energies (58 atoms, 18 k-points, bands at 7 k-points): 36 s on 32 vCPUs (AMD EPYC).", "r²SCAN single point, 2 runs (58 atoms): 10 s (18 k-points) and 30 s (84 k-points) on 16 vCPUs (AMD EPYC).", "r²SCAN single point with band energies, 3 runs (58 atoms, 18 k-points): from 13 s (bands at 15 k-points) to 42 s (bands at 90 k-points) on 16 vCPUs, summing to 82 s.", "r²SCAN+SOC single point with band energies (58 atoms, 18 k-points, with a search for the band edges over many further k-points): 88 s on 16 vCPUs (AMD EPYC).", "Together these used 75 vCPU-minutes.", "Of these, the runs added for a study of the band edges with spin–orbit coupling (methods run: r²SCAN, r²SCAN+SOC) used 56 vCPU-minutes.", "A calculation may also rest on runs that weren't added for it."]}}